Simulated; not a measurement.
{"formula": "La6Rh3C", "space_group": "P2_1/c", "property": "relaxed structure and formation energy", "method": {"name": "r²SCAN", "program": "dft", "known_error": "On alloys and other crystals with few anions or none in our tests, it missed measured formation enthalpies by 0.05 eV per atom and volumes by 1.5% on average. Its competing phases and elements may have used any of our builds. Put on one zero, their energies agreed within 0.13 meV per atom in nine of ten, but about one magnetic run in fifty ended in another state."}, "notes": ["DFT took every step of the relaxation. No distortion of lower symmetry was looked for, except any that an order of spins or orbitals brings, so the crystal may be unstable against one.", "The hull is built from a list of measured and predicted phases of these elements, in the same method. Most of those were relaxed by a learned potential and then loosely by DFT, which in a few left the potential's cell as it was.", "In our tests the cohesive energies of 22 transition metals missed by 0.4 eV per atom on average, and a compound carries its elements' errors in proportion.", "The states at the Fermi level are averaged over about 0.1 eV.", "A label such as La1 counts that element's sites, in the structure's order.", "The formation energy is relative to double hcp La, fcc Rh and graphite.", "Our list of phases has no other structure of this formula, so none was compared."], "caution": "Some of these results are doubtful; see the notes after them.", "values": {"formation_energy_eV_per_atom": -0.52, "energy_above_hull_meV_per_atom": 75, "cohesive_energy_eV_per_atom": 5.27, "band_gap_eV": 0.0, "states_at_fermi_level_per_eV_per_atom": 0.68, "unenhanced_sommerfeld_coefficient_mJ_per_K2_per_mol_of_atoms": 1.61, "density_g_per_cm3": 7.13, "volume_Å3_per_atom": 26.87, "magnetic_order": "none", "dimensions_of_bonding": 3, "is_polar": false, "nearest_neighbours_Å": {"La–C": 2.59, "La–Rh": 2.78}, "neighbours": {"La1": "1 C at 2.69 Å, 3 Rh (1 at 2.78, 1 at 2.92 and 1 at 3.00 Å) and 8 La at 3.65 to 4.06 Å", "La2": "1 C at 2.59 Å, 4 Rh (2 at 2.87 to 2.90 and 2 at 3.29 to 3.61 Å) and 9 La at 3.65 to 4.06 Å", "La3": "1 C at 2.69 Å, 3 Rh (1 at 2.82, 1 at 3.06 and 1 at 3.14 Å) and 9 La at 3.69 to 4.06 Å [1 more Rh at 3.76 Å]", "Rh1": "6 La (2 at 2.82, 2 at 2.90 and 2 at 2.92 Å) [octahedron, angles 86 to 94°]", "Rh2": "7 La at 2.78 to 3.61 Å", "C": "6 La (2 at 2.59 and 4 at 2.69 Å) [CLa₆ octahedron, angles 87 to 93°]"}, "shortest_distances_of_other_pairs_Å": {"Rh–Rh": 3.91}, "lowest_mixture_of_other_formulas": [{"formula": "La5Rh3", "space_group": "P-1", "share_of_atoms": 0.629, "formation_energy_eV_per_atom": -0.67, "structure_is_from": "Alexandria"}, {"formula": "La7Rh3", "space_group": "P6_3mc", "share_of_atoms": 0.214, "formation_energy_eV_per_atom": -0.572, "structure_is_from": "the Materials Project"}, {"formula": "La4C7", "space_group": "P2_1/c", "share_of_atoms": 0.157, "formation_energy_eV_per_atom": -0.325, "structure_is_by_analogy": true}], "energy_above_that_mixture_meV_per_atom": 75}, "structure": {"cell": {"a": 6.946, "b": 7.459, "c": 12.416, "beta": 123.35}, "sites": [["La", "4e", 0.127, 0.065, 0.263], ["La", "4e", 0.259, 0.6683, 0.0689], ["La", "4e", 0.4041, 0.1906, 0.072], ["Rh", "2a", 0, 0, 0], ["Rh", "4e", 0.2707, 0.0971, 0.7398], ["C", "2d", 0.5, 0, 0.5]], "relaxed_in": "r²SCAN", "before_relaxation": {"source": "a calculated one from the Alexandria database", "space_group": "P2_1/c", "cell": {"a": 6.924, "b": 7.541, "c": 12.414, "beta": 123.45}, "sites": [["La", "4e", 0.1253, 0.0574, 0.263], ["La", "4e", 0.2589, 0.6679, 0.0688], ["La", "4e", 0.4057, 0.192, 0.071], ["Rh", "2a", 0, 0, 0], ["Rh", "4e", 0.2774, 0.1007, 0.7411], ["C", "2d", 0.5, 0, 0.5]]}}, "notes_on_the_results": {"notes": ["Started from a learned potential's guess instead, DFT relaxes the crystal into another form, which isn't clearly lower.", "No lower state came from starting with parallel or opposed spins."]}, "run_times": {"relaxation_and_ground_state": ["The learned potential PET-MAD, first guess at the structure, which DFT may not use (20 atoms): 16 s on 4 vCPUs (Intel Xeon).", "r²SCAN single point (20 atoms, 24 k-points, spin-polarised): 2.2 min on 4 vCPUs (Intel Xeon).", "r²SCAN single point, 25 runs (20 atoms): from 17 s (75 k-points, light settings) to 3.6 min (75 k-points, spin-polarised, light settings) on 16 vCPUs, summing to 22 min.", "r²SCAN relaxation, 3 runs (20 atoms): from 30 s (36 k-points, 4 steps) to 46 s (72 k-points, 6 steps) on 16 vCPUs (Intel Xeon), summing to 1.9 min.", "r²SCAN single point with band energies (20 atoms, 90 k-points, bands at 160 k-points): 82 s on 16 vCPUs (Intel Xeon).", "Together these used 6.9 vCPU-hours."]}}